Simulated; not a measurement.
{"material": "amorphous SiO₂/largely crystalline HfO₂ with an oxide layer of 75% Yb and 25% Be", "family": "dipole layers between amorphous silica and largely crystalline hafnia", "design": {"dopant": "Be", "codopant": "Yb", "share": 75}, "added_cations_1e14_per_cm2": {"Be": 1.81, "Yb": 5.44}, "method": "Learned potentials made this structure. NEP89 quenched the two films, and PET-MAD relaxed them, and then, with every mass set to 25 u, melted the middle of the stack at 5000 K, held it at 3200 K for 4.5 ps, cooled it to 1400 K in 9 ps and then to 100 K, and relaxed it. r²SCAN in VASP at 420 eV (PAW, Γ point, dipole correction) then relaxed it for up to 12 steps, towards 0.12 eV/Å. Atoms tagged 0 stayed where the potentials put them, and those tagged 2 moved as one body. A threshold shift is the vacuum step of a blank, which is the same stack with a layer of HfO₂, less this stack's. The learned potential is poor for open 4f shells, so it melted Lu in place of Yb, and only the DFT relaxation tells the two apart. There Yb is trivalent, with its 4f electrons held in the core, so their levels are left out of the gap. Our DFT code has no PAW file of Eu, Gd or Yb with 4f in the core, so VASP calculated these cells. The undoped ones are our DFT code's.", "check_against_measurements": "This method missed its check: for six elements, differences between mean shifts were 0.32 V off, where 0.25 was allowed and predicting no change gives 0.44. That supports a large change's direction, and not its size. The other quantities are unchecked. No measured shift was compared for Be. No measured shift was compared for Yb.", "limits": "There is no silicon channel, gate metal or fixed charge, and the layer was put at the interface by hand. The potentials have no explicit long-range electrostatics. PET-MAD's energies favour large dipoles more than r²SCAN's do, so it probably exaggerates differences between layers. The slab's free faces can set its gap. The melt's height is fixed by an assumed volume for each oxide, which the added thickness mostly repeats.", "note": "This is one small glass. Its step scatters from glass to glass by 0.6 to 1.2 V, depending on the layer, so only the mean of many is a prediction. A state's shares are of its weight inside VASP's PAW spheres, and another division would give other shares.", "zero_of_the_shifts": "The blank only adds HfO₂ to HfO₂, which should shift nothing, yet its vacuum step lies 0.26 ± 0.05 V from that of the stack with no layer, for an unknown cause. So the zero of these shifts is unsure by about that much, and those from the blank were mostly more negative than the measured ones.", "threshold_shift_of_all_cells_V": {"mean": -0.31, "standard_error": 0.082, "cells": 125, "mean_from_the_stack_with_no_layer": -0.051}, "r2SCAN": {"vacuum_step_hafnia_less_silica_eV": -1.711, "slab_gap_eV": 3.54, "highest_filled_state_shares": {"Si": 0.0, "O": 0.93, "Hf": 0.01, "Yb": 0.06, "Be": 0.0}, "lowest_empty_state_shares": {"Si": 0.0, "O": 0.18, "Hf": 0.81, "Yb": 0.0, "Be": 0.0}, "threshold_shift_V": 0.551, "largest_force_left_eV_per_angstrom": 0.137, "dopants": {"Be": {"effective_coordination_number": 3.12, "oxygen_bond_angstrom": 1.581, "share_of_its_oxygens_on_Si": 0.33, "share_of_its_oxygens_on_Hf": 0.33}, "Yb": {"effective_coordination_number": 5.54, "oxygen_bond_angstrom": 2.226, "share_of_its_oxygens_on_Si": 0.44, "share_of_its_oxygens_on_Hf": 0.59}}, "Si_O_Si_bridges": 41, "oxygens_on_one_Si": 14, "O_O_bonds": 0}, "structure_from_the_learned_potentials": {"cell_angstrom": [10.5, 10.5, 29.0], "elements": "Si Si O O Si O Si O Si Si O O O O O O Si O O Si O O Si O O O O O Si O O O O Si O O Si Si O O Si O Si Si O O Si Si O O O O O O Si O O O O O O O Si O O Si O Si Si O O Si O O O O O O Hf O Hf O O O Hf O O O O O O O Hf O O Hf O O O Hf O Hf Hf Hf Hf O Hf O Hf Hf O Hf O O O O O Hf O O Hf Hf O O Hf Hf O O O O O O O O O Hf Hf O O O Hf O Hf Hf Yb O O Be O Yb Yb O O Be Yb Yb O O O Yb O O O", "tags": "0101000011100001110111100100111111100110000111000101011000111001111011102221111221112111112212221111212212212112212121122121211112111222112111121111111111111111111", "positions_angstrom": [[4.026, 0.804, 6.17], [9.276, 3.793, 10.802], [7.85, 9.579, 5.324], [8.304, 7.978, 11.921], [6.425, 9.243, 6.082], [7.815, 1.216, 8.538], [9.622, 6.257, 5.999], [5.628, 2.714, 8.817], [4.908, 7.903, 10.984], [2.792, 2.467, 10.725], [2.505, 5.703, 11.968], [0.784, 2.546, 5.479], [5.471, 4.987, 5.53], [0.204, 5.222, 5.299], [9.85, 6.064, 7.618], [5.964, 7.729, 9.773], [6.944, 2.14, 9.562], [1.875, 9.779, 9.401], [6.724, 6.075, 7.591], [6.652, 6.401, 9.166], [10.215, 4.183, 9.544], [3.692, 3.751, 10.276], [1.533, 3.172, 13.492], [9.876, 7.841, 5.652], [8.093, 5.905, 5.49], [5.025, 9.482, 11.438], [2.8, 4.302, 5.418], [1.184, 4.244, 7.492], [9.49, 5.087, 13.384], [5.357, 1.021, 13.263], [1.465, 6.127, 9.452], [2.084, 1.937, 9.379], [6.372, 1.377, 10.94], [4.767, 4.062, 9.102], [5.74, 5.18, 9.744], [3.598, 0.368, 7.703], [8.024, 10.09, 8.447], [2.213, 6.751, 10.774], [0.339, 4.242, 13.766], [4.524, 2.376, 6.014], [1.084, 0.961, 5.782], [5.212, 10.276, 5.698], [9.383, 9.387, 5.894], [8.662, 8.043, 10.387], [9.288, 2.545, 11.891], [3.746, 1.264, 11.223], [1.238, 4.073, 5.88], [2.177, 0.593, 8.492], [4.113, 4.438, 7.671], [3.534, 6.638, 14.881], [6.049, 7.687, 5.683], [3.582, 7.399, 10.206], [2.629, 0.649, 5.301], [8.016, 9.482, 9.905], [7.967, 2.225, 16.197], [6.734, 9.429, 7.684], [9.28, 9.691, 7.499], [1.032, 0.646, 7.37], [7.782, 3.407, 10.157], [1.764, 2.899, 11.888], [10.175, 8.26, 9.848], [10.432, 10.447, 5.201], [4.257, 4.004, 6.113], [8.168, 6.651, 9.655], [4.876, 1.957, 17.422], [0.828, 9.199, 10.522], [0.268, 10.401, 11.372], [0.467, 5.274, 8.512], [5.102, 0.564, 11.724], [3.278, 8.39, 17.552], [1.517, 8.048, 11.464], [6.55, 6.152, 5.997], [5.698, 9.876, 22.987], [8.163, 8.456, 21.645], [3.148, 9.999, 23.101], [9.311, 1.689, 15.47], [6.679, 1.954, 15.155], [0.216, 1.15, 20.989], [1.166, 4.869, 18.705], [0.171, 10.027, 23.144], [9.999, 1.452, 22.791], [4.599, 6.579, 18.653], [0.472, 8.33, 21.159], [5.114, 4.791, 16.548], [9.766, 4.79, 22.658], [9.912, 9.392, 14.31], [5.067, 6.96, 12.304], [1.614, 6.661, 19.425], [6.52, 3.777, 18.718], [0.381, 4.839, 20.94], [3.259, 6.657, 23.028], [8.188, 4.604, 21.474], [3.003, 1.484, 18.618], [0.763, 3.116, 22.937], [8.632, 6.482, 23.119], [6.919, 10.061, 21.418], [8.282, 2.497, 20.015], [0.959, 9.539, 16.495], [1.678, 2.987, 19.422], [3.347, 6.445, 16.839], [5.727, 1.4, 21.182], [4.781, 8.633, 18.825], [4.402, 8.339, 22.539], [2.092, 3.112, 21.412], [6.092, 1.65, 18.976], [2.915, 8.366, 21.125], [1.804, 10.062, 21.494], [9.231, 7.718, 17.082], [4.454, 1.152, 22.792], [0.674, 0.942, 16.079], [8.107, 4.311, 13.845], [9.825, 8.131, 22.696], [0.572, 6.542, 23.0], [4.614, 0.124, 19.064], [2.993, 4.904, 21.184], [6.503, 9.55, 15.029], [5.98, 1.843, 23.799], [4.755, 4.608, 18.935], [9.833, 4.575, 18.179], [8.85, 3.062, 23.5], [7.128, 6.431, 21.601], [8.302, 4.381, 19.315], [8.238, 0.972, 22.07], [1.979, 10.292, 19.392], [4.522, 5.04, 22.693], [6.789, 5.073, 15.333], [9.699, 9.431, 19.09], [5.488, 4.284, 13.938], [5.579, 5.151, 20.928], [3.679, 3.116, 22.862], [7.339, 10.341, 19.472], [7.872, 6.496, 19.601], [4.226, 2.814, 19.665], [5.751, 6.868, 22.975], [2.932, 1.248, 21.27], [1.886, 6.566, 21.43], [9.342, 0.926, 19.254], [2.465, 1.725, 16.654], [6.211, 4.395, 23.479], [2.915, 3.748, 14.142], [3.97, 5.596, 13.307], [5.627, 8.376, 20.769], [8.183, 8.247, 18.557], [7.04, 2.909, 22.56], [4.392, 2.851, 15.594], [7.759, 1.45, 17.632], [7.883, 3.84, 16.481], [6.544, 0.413, 14.316], [0.045, 1.451, 17.883], [7.213, 2.491, 12.896], [1.171, 8.585, 18.402], [9.355, 5.122, 11.756], [1.359, 6.514, 16.883], [6.417, 8.399, 15.976], [8.053, 8.507, 13.833], [0.146, 7.742, 15.49], [6.872, 7.045, 15.325], [9.498, 6.514, 14.141], [6.366, 8.503, 17.587], [9.93, 0.679, 13.034], [2.968, 4.614, 17.799], [1.12, 1.716, 14.133], [7.824, 0.477, 13.288]]}, "structure_after_r2SCAN": {"cell_angstrom": [10.5, 10.5, 29.0], "elements": "Si Si O O Si O Si O Si Si O O O O O O Si O O Si O O Si O O O O O Si O O O O Si O O Si Si O O Si O Si Si O O Si Si O O O O O O Si O O O O O O O Si O O Si O Si Si O O Si O O O O O O Hf O Hf O O O Hf O O O O O O O Hf O O Hf O O O Hf O Hf Hf Hf Hf O Hf O Hf Hf O Hf O O O O O Hf O O Hf Hf O O Hf Hf O O O O O O O O O Hf Hf O O O Hf O Hf Hf Yb O O Be O Yb Yb O O Be Yb Yb O O O Yb O O O", "tags": "0101000011100001110111100100111111100110000111000101011000111001111011102221111221112111112212221111212212212112212121122121211112111222112111121111111111111111111", "positions_angstrom": [[4.026, 0.804, 6.17], [9.353, 3.804, 10.758], [7.85, 9.579, 5.324], [8.401, 7.952, 11.907], [6.425, 9.243, 6.082], [7.815, 1.216, 8.538], [9.622, 6.257, 5.999], [5.628, 2.714, 8.817], [4.94, 7.965, 10.93], [2.85, 2.487, 10.701], [2.617, 5.75, 11.983], [0.784, 2.546, 5.479], [5.471, 4.987, 5.53], [0.204, 5.222, 5.299], [9.85, 6.064, 7.618], [5.949, 7.786, 9.684], [6.953, 2.15, 9.563], [1.914, 9.766, 9.386], [6.724, 6.075, 7.591], [6.651, 6.437, 9.15], [10.191, 4.134, 9.44], [3.758, 3.769, 10.29], [1.757, 3.218, 13.391], [9.876, 7.841, 5.652], [8.093, 5.905, 5.49], [5.048, 9.528, 11.456], [2.8, 4.302, 5.418], [1.184, 4.244, 7.492], [9.75, 5.116, 13.296], [5.482, 1.068, 13.322], [1.473, 6.087, 9.489], [2.154, 1.939, 9.368], [6.386, 1.392, 10.943], [4.796, 4.083, 9.087], [5.755, 5.206, 9.736], [3.598, 0.368, 7.703], [8.024, 10.09, 8.447], [2.24, 6.762, 10.781], [0.585, 4.282, 13.752], [4.524, 2.376, 6.014], [1.084, 0.961, 5.782], [5.212, 10.276, 5.698], [9.383, 9.387, 5.894], [8.706, 8.037, 10.365], [9.419, 2.575, 11.839], [3.776, 1.323, 11.334], [1.238, 4.073, 5.88], [2.177, 0.593, 8.492], [4.113, 4.438, 7.671], [3.897, 6.542, 14.73], [6.049, 7.687, 5.683], [3.576, 7.477, 10.208], [2.629, 0.649, 5.301], [8.038, 9.469, 9.901], [8.391, 2.307, 16.003], [6.734, 9.429, 7.684], [9.28, 9.691, 7.499], [1.032, 0.646, 7.37], [7.793, 3.399, 10.231], [1.774, 2.987, 11.776], [10.205, 8.244, 9.784], [10.432, 10.447, 5.201], [4.257, 4.004, 6.113], [8.16, 6.654, 9.662], [5.288, 1.906, 17.184], [0.841, 9.189, 10.477], [0.266, 10.419, 11.272], [0.467, 5.274, 8.512], [5.147, 0.603, 11.779], [3.768, 8.368, 17.308], [1.496, 8.045, 11.458], [6.55, 6.152, 5.997], [6.362, 9.842, 22.679], [8.828, 8.423, 21.336], [3.812, 9.966, 22.792], [9.708, 1.744, 15.248], [7.053, 2.057, 15.015], [0.85, 1.09, 20.696], [1.646, 4.784, 18.547], [0.835, 9.993, 22.835], [10.664, 1.419, 22.482], [5.028, 6.524, 18.48], [1.141, 8.294, 20.858], [5.534, 4.705, 16.424], [10.431, 4.756, 22.349], [10.23, 9.473, 14.2], [5.21, 6.957, 12.176], [2.217, 6.612, 19.14], [6.973, 3.655, 18.512], [1.079, 4.821, 20.67], [3.923, 6.623, 22.72], [8.852, 4.571, 21.165], [3.527, 1.427, 18.342], [1.427, 3.082, 22.628], [9.296, 6.449, 22.81], [7.583, 10.027, 21.109], [8.911, 2.522, 19.76], [1.429, 9.51, 16.274], [2.187, 2.903, 19.173], [3.723, 6.431, 16.674], [6.391, 1.367, 20.873], [5.176, 8.574, 18.674], [5.067, 8.305, 22.23], [2.757, 3.078, 21.103], [6.578, 1.589, 18.7], [3.58, 8.332, 20.816], [2.468, 10.029, 21.186], [9.563, 7.807, 16.73], [5.119, 1.119, 22.483], [1.093, 0.893, 15.862], [8.374, 4.327, 13.732], [10.489, 8.098, 22.387], [1.236, 6.509, 22.691], [5.144, 0.076, 18.841], [3.657, 4.87, 20.875], [6.794, 9.581, 14.983], [6.644, 1.809, 23.491], [5.227, 4.548, 18.619], [10.353, 4.537, 17.934], [9.514, 3.029, 23.191], [7.793, 6.397, 21.292], [8.757, 4.343, 18.96], [8.902, 0.939, 21.761], [2.556, 10.22, 19.119], [5.186, 5.006, 22.384], [7.092, 5.079, 15.187], [10.222, 9.391, 18.834], [5.787, 4.256, 13.761], [6.245, 5.111, 20.64], [4.343, 3.083, 22.553], [7.922, 10.335, 19.183], [8.452, 6.468, 19.286], [4.687, 2.79, 19.415], [6.415, 6.835, 22.666], [3.597, 1.214, 20.961], [2.55, 6.533, 21.122], [9.899, 0.9, 19.06], [2.903, 1.643, 16.388], [6.875, 4.362, 23.17], [3.206, 3.717, 13.943], [4.223, 5.533, 13.139], [6.28, 8.358, 20.494], [8.645, 8.272, 18.293], [7.704, 2.876, 22.251], [4.75, 2.698, 15.309], [8.215, 1.48, 17.403], [8.317, 3.926, 16.348], [6.828, 0.421, 14.242], [0.513, 1.436, 17.644], [7.379, 2.545, 12.786], [1.658, 8.536, 18.159], [9.602, 5.142, 11.671], [1.76, 6.615, 16.666], [6.717, 8.4, 15.893], [8.358, 8.544, 13.808], [0.584, 7.781, 15.223], [7.109, 7.037, 15.217], [9.768, 6.566, 14.008], [6.767, 8.488, 17.477], [10.108, 0.779, 12.975], [3.381, 4.588, 17.566], [1.445, 1.723, 13.976], [8.006, 0.497, 13.171]]}, "run_times": ["melt and quench of 2 cells with the learned potential PET-MAD, 64 runs (163 atoms): 3,358 to 9,322 s each on 4 vCPUs (AMD EPYC).", "r²SCAN relaxation in VASP, 128 runs (163 atoms): 1,114 to 22,033 s each on 16 vCPUs (AMD EPYC, Intel Xeon).", "HSE06 single point in VASP, 4 runs (163 atoms): 1,211 to 2,397 s each on 16 vCPUs (AMD EPYC, Intel Xeon)."]}